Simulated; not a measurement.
{"material": "amorphous Sb₂₇As₁₇Ge₁₂Se₄₄", "nominal_atomic_percent": {"As": 17.0, "Ge": 12.0, "Sb": 27.0, "Se": 44.0}, "how_its_cells_were_made": "A learned potential (a NEP) cooled 6 melts of about 100 atoms (starting temperature 1200 K) at 0.7 K/ps, under 0.3 GPa, and another, PET-MAD, annealed them. VASP, in r²SCAN+rVV10 without spin, then relaxed each glass's atoms and volume at 0 K. The melts were cooled under a load, which was chosen to bring six trial glasses near their measured densities. So fast a quench leaves more disorder than a real glass has, and the composition may really crystallise or unmix.", "cell": "Number 2 of 6. One cell's values scatter about the glass's.", "atoms_in_the_cell": {"As": 17, "Ge": 12, "Sb": 27, "Se": 44}, "structure": {"method": "A learned potential's quench, last relaxed in r²SCAN+rVV10 by our DFT code.", "cubic_cell_side_angstrom": 14.471, "positions_angstrom": {"As": [[10.49, 10.3, 11.5], [6.78, 7.71, 0.38], [4.69, 9.02, 11.92], [9.69, 8.22, 12.58], [6.07, 11.43, 0.69], [11.16, 1.82, 10.7], [8.61, 1.32, 3.7], [7.03, 10.96, 12.94], [4.96, 9.24, 1.11], [6.24, 1.07, 6.42], [12.13, 14.45, 12.09], [8.43, 9.44, 14.28], [6.94, 12.98, 3.64], [13.04, 1.65, 9.09], [8.12, 14.19, 5.53], [5.88, 7.01, 12.68], [14.01, 14.29, 10.48]], "Ge": [[12.59, 7.55, 1.19], [14.09, 3.67, 9.94], [3.93, 13.67, 9.41], [3.8, 7.28, 10.18], [13.61, 10.19, 7.12], [3.39, 6.16, 3.61], [12.38, 10.33, 13.09], [10.33, 14.33, 2.74], [6.65, 4.59, 9.03], [9.89, 3.08, 4.8], [7.75, 7.62, 11.17], [2.28, 0.29, 12.06]], "Sb": [[0.07, 7.8, 4.37], [2.02, 4.97, 12.39], [6.64, 5.09, 5.55], [13.92, 12.65, 0.65], [4.18, 11.75, 6.41], [3.76, 12.67, 0.28], [8.49, 9.1, 4.25], [12.23, 12.5, 9.58], [5.59, 2.79, 4.19], [13.17, 0.92, 14.38], [1.16, 2.63, 3.87], [2.09, 10.39, 9.82], [1.5, 6.45, 0.47], [3.28, 2.88, 5.8], [9.32, 9.01, 8.44], [5.94, 1.74, 11.55], [10.08, 14.42, 9.1], [0.55, 6.58, 8.67], [8.29, 2.23, 13.16], [1.67, 13.26, 3.83], [5.0, 0.76, 1.07], [7.81, 2.27, 8.3], [9.33, 12.42, 12.86], [12.38, 0.86, 5.63], [10.62, 10.81, 5.25], [6.11, 12.84, 8.17], [10.13, 4.61, 1.3]], "Se": [[9.19, 5.07, 3.71], [3.27, 8.98, 13.85], [9.91, 3.35, 7.16], [2.35, 5.37, 5.56], [5.25, 4.14, 10.89], [5.63, 6.83, 3.94], [11.86, 8.74, 6.39], [0.93, 9.94, 5.63], [11.63, 11.37, 0.66], [10.67, 0.94, 0.65], [3.29, 8.77, 8.27], [14.04, 9.57, 9.37], [13.72, 5.52, 1.65], [7.37, 0.22, 0.08], [5.06, 5.59, 7.6], [13.24, 9.3, 2.69], [7.05, 9.38, 9.68], [2.9, 1.3, 9.86], [7.8, 4.35, 0.1], [2.33, 8.21, 3.12], [0.44, 1.09, 5.89], [4.02, 1.96, 13.38], [3.11, 4.75, 1.67], [1.74, 0.73, 2.1], [14.29, 11.71, 12.65], [3.79, 14.06, 5.16], [2.09, 12.48, 8.18], [12.73, 5.55, 9.34], [1.67, 4.22, 8.9], [8.31, 7.72, 6.37], [13.02, 12.48, 7.09], [2.99, 11.51, 2.47], [9.03, 12.29, 2.58], [10.25, 7.24, 1.42], [1.38, 7.27, 11.16], [6.38, 10.79, 4.46], [13.26, 8.11, 13.45], [8.59, 5.8, 9.81], [12.2, 3.06, 4.28], [9.22, 11.38, 7.39], [14.27, 3.68, 12.34], [3.83, 12.82, 11.63], [12.46, 13.67, 3.57], [8.29, 13.48, 10.7]]}}, "density": {"method": "The volume that VASP's r²SCAN+rVV10 gave after the learned potential's quench.", "known_error": "It was about 4% under the measured density in 32 chalcogenide glasses and films.", "g_per_cm3": 4.88}, "thermal_conductivity": {"method": "Calculated by the harmonic theory of Allen and Feldman, in r²SCAN+rVV10 without spin, by our plane-wave PAW DFT code. That relaxed the cell's atoms again at its volume, to 0.003 eV/Å, and found its force constants by perturbation theory, at 300 eV and Γ. They were interpolated to 4×4×4 wavevectors, with the long-ranged forces of the Born charges. A mode's diffusivity sums its couplings to the others by the heat flux, and we gave that sum's delta function a Gaussian's standard deviation of 0.37 meV, which is four spacings of the lower half of the modes. The modes have Bose–Einstein statistics, and the structure is frozen at every temperature. Anharmonicity, the long free paths of sound waves, any electrons' heat and a film's interfaces are left out.", "known_error": "It usually reads low, and it failed its check on changes. For about 35 chalcogenide glasses and films at room temperature, it gave a median of about 0.75 of the measured value, and 0.6 to 1.15 for eight in ten. Most bulk selenides read about 0.7, as did Ge₂Sb₂Te₅, the best-measured film, while one laboratory's films and two Te-rich glasses mostly read high. It followed the changes among bulk Ge–Ga–Se glasses, but among like tellurides it did worse than assuming none. Other temperatures are unchecked, and many such glasses soften or crystallise below 600 K.", "at_300_k_w_per_m_k": 0.144, "along_x_y_and_z_at_300_k_w_per_m_k": [0.148, 0.141, 0.142], "by_temperature_w_per_m_k": {"100 K": 0.132, "150 K": 0.139, "200 K": 0.142, "250 K": 0.143, "300 K": 0.144, "400 K": 0.145, "500 K": 0.145, "600 K": 0.145}}, "dielectric_response": {"method": "Perturbation theory in r²SCAN+rVV10 by our DFT code, on one shifted k-point, with the ions' part from the harmonic modes at Γ. One soft mode can dominate that part in a cell.", "known_error": "These weren't checked against measurements, and defect levels in a quenched cell's gap can inflate them. In 99 chalcogenide cells the electronic constant was a median 6% above that of a method in VASP, and the static one 9%. In this cell, the program warned that the k-points may be too few for this response.", "electronic_dielectric_constant": 10.9, "static_dielectric_constant": 16.3, "mean_born_charges_e": {"As": 0.0, "Ge": 2.31, "Sb": 1.85, "Se": -1.77}}, "run_times": ["r²SCAN+rVV10 relaxation, perturbation theory with a field and Allen–Feldman sums in our DFT code (100 atoms): 1,082 s on 16 vCPUs (AMD EPYC)."]}